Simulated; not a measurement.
{"formula": "Ca2YAg2Al7", "space_group": "R-3m", "property": "relaxed structure and formation energy", "method": {"name": "r²SCAN", "program": "dft", "known_error": "On alloys and other crystals with few anions or none in our tests, it missed measured formation enthalpies by 0.05 eV per atom and volumes by 1.5% on average. Its competing phases and elements may have used any of our builds. Put on one zero, their energies agreed within 0.13 meV per atom in nine of ten, but about one magnetic run in fifty ended in another state."}, "notes": ["A learned potential took the relaxation's first steps, and DFT finished it. No distortion of lower symmetry was looked for, except any that an order of spins or orbitals brings, so the crystal may be unstable against one.", "The hull is built from a list of measured and predicted phases of these elements, in the same method. Most of those were relaxed by a learned potential and then loosely by DFT, which in a few left the potential's cell as it was.", "In our tests the cohesive energies of 22 transition metals missed by 0.4 eV per atom on average, and a compound carries its elements' errors in proportion.", "The states at the Fermi level are averaged over about 0.1 eV.", "A label such as Al1 counts that element's sites, in the structure's order.", "The formation energy is relative to fcc Ca, hcp Y (ferromagnetic in r²SCAN, unlike the real metal; the moments lower that metal by about 40 meV per Y atom), fcc Ag and fcc Al.", "Our list of phases has no other structure of this formula, so none was compared."], "values": {"formation_energy_eV_per_atom": -0.364, "energy_above_hull_meV_per_atom": 38, "cohesive_energy_eV_per_atom": 3.63, "band_gap_eV": 0.0, "states_at_fermi_level_per_eV_per_atom": 0.36, "unenhanced_sommerfeld_coefficient_mJ_per_K2_per_mol_of_atoms": 0.85, "density_g_per_cm3": 4.0, "volume_Å3_per_atom": 19.85, "magnetic_order": "none", "dimensions_of_bonding": 3, "is_polar": false, "nearest_neighbours_Å": {"Ag–Al": 2.67, "Al–Al": 2.74, "Y–Ag": 3.21, "Ca–Al": 3.22}, "neighbours": {"Ca": "12 Al (6 at 3.22, 3 at 3.28 and 3 at 3.30 Å), 3 Ca at 3.45 Å and 1 Y at 3.81 Å", "Y": "6 Ag at 3.21 Å, 12 Al at 3.53 Å and 2 Ca at 3.81 Å", "Ag": "6 Al (3 at 2.67 and 3 at 2.74 Å), 3 Y at 3.21 Å and 3 Ag at 3.22 Å", "Al1": "6 Al at 2.79 Å and 6 Ca at 3.28 Å [icosahedron]", "Al2": "2 Ag at 2.67 and 2.74 Å, 5 Al (2 at 2.74, 1 at 2.79 and 2 at 2.83 Å), 3 Ca (2 at 3.22 and 1 at 3.30 Å) and 2 Y at 3.53 Å [icosahedron]"}, "lowest_mixture_of_other_formulas": [{"formula": "Ca3Ag2Al7", "space_group": "R-3m", "share_of_atoms": 0.5, "formation_energy_eV_per_atom": -0.338, "structure_is_from": "the Materials Project"}, {"formula": "CaY2Ag2Al7", "space_group": "R-3m", "share_of_atoms": 0.5, "formation_energy_eV_per_atom": -0.466, "structure_is_from": "OQMD"}], "energy_above_that_mixture_meV_per_atom": 38}, "structure": {"cell": {"a": 5.566, "c": 26.633}, "sites": [["Ca", "6c", 0, 0, 0.1429], ["Y", "3a", 0, 0, 0], ["Ag", "6c", 0, 0, 0.3355], ["Al", "3b", 0, 0, 0.5], ["Al", "18h", 0.1639, 0.8361, 0.2516]], "relaxed_in": "r²SCAN", "before_relaxation": {"source": "a calculated one from the Open Quantum Materials Database", "space_group": "R-3m", "cell": {"a": 5.597, "c": 26.649}, "sites": [["Ca", "6c", 0, 0, 0.143], ["Y", "3a", 0, 0, 0], ["Ag", "6c", 0, 0, 0.3356], ["Al", "3b", 0, 0, 0.5], ["Al", "18h", 0.1636, 0.8364, 0.251]]}}, "notes_on_the_results": {"notes": ["No moments survive from a start with parallel spins."]}, "run_times": {"relaxation_and_ground_state": ["The learned potential PET-MAD, first guess at the structure, which DFT may not use (12 atoms): 10 s on 4 vCPUs (Intel Xeon).", "r²SCAN single point, 4 runs (12 atoms): from 9 s (196 k-points, light settings) to 18 s (392 k-points) on 4 vCPUs (AMD EPYC), summing to 55 s.", "r²SCAN relaxation, 2 runs (12 atoms): 9 s (196 k-points, 5 steps) and 11 s (392 k-points, 4 steps) on 16 vCPUs (AMD EPYC).", "r²SCAN single point with band energies (12 atoms, 196 k-points, bands at 98 k-points): 9 s on 16 vCPUs (AMD EPYC).", "Together these used 12 vCPU-minutes."]}}